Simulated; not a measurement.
{"formula": "CsCaPuBr6", "space_group": "P-31c", "property": "band gap", "method": {"name": "HSE06, without phonons or spin–orbit coupling", "program": "dft", "known_error": "We have no test on such magnets, and in our tests on four magnetic dioxides of actinides HSE06 missed the measured gap by 0.3 eV on average."}, "notes": ["The least direct gap is taken within one spin.", "Spin–orbit coupling, which is left out, splits a partly filled f shell, and may change this gap markedly.", "The remaining notes are on the crystal's structure and ground state.", "A partly filled 5f shell has several states in r²SCAN, and a calculation can end in one that is up to 0.1 eV per atom above the lowest, with another gap and another ranking of the magnetic orders.", "r²SCAN puts the filled 5f levels of plutonium too high and the empty ones too low, so the real gap may be much wider than r²SCAN's, as it was by 1.5 to 2 eV in our tests of three dioxides.", "r²SCAN+rVV10 can choose the wrong magnetic order, or give one to a crystal that really has none."], "caution": "The crystal's structure or ground state is in some doubt; see the notes after the results.", "values": {"band_gap_eV": 3.52, "gap_type": "indirect", "valence_top_at": "Γ", "conduction_bottom_at": "M", "least_direct_gap_eV": 3.56, "least_direct_gap_at": "Γ", "band_gap_with_spin_orbit_eV": null}, "structure": {"cell": {"a": 7.544, "c": 14.911}, "sites": [["Cs", "2b", 0, 0, 0], ["Ca", "2c", "1/3", "2/3", 0.25], ["Pu", "2d", "2/3", "1/3", 0.25], ["Br", "12i", 0.0007, 0.3851, 0.6376]], "relaxed_in": "r²SCAN+rVV10", "starting_structure": "a calculated one from the Alexandria database"}, "ground_state": {"method": "r²SCAN+rVV10", "program": "dft", "energy_above_hull_meV_per_atom": 47, "band_gap_eV": 1.09, "band_gap_with_spin_orbit_eV": 0.93, "magnetic_order": "ferromagnetic", "kind_of_order_is_decided_in_this_method": false}, "notes_on_the_results": {"notes": ["Both edges belong to the majority spin.", "HSE06 with spin–orbit coupling isn't set up here for magnets. The change that the coupling makes in r²SCAN+rVV10 would leave a gap of 3.36 eV, but what it does to this partly filled shell there needn't hold in HSE06.", "The remaining notes are on the crystal's structure and ground state.", "The ground state's moments on plutonium are the spins alone, without the orbital moments that spin–orbit coupling brings. The real moments on plutonium, and their order, may be quite different, or they may vanish.", "The magnetic order is undecided, since the lowest states are too close to rank with confidence.", "A distortion to a lower symmetry strains the crystal by up to 0.7% and shifts atoms by up to 0.04 Å, which is averaged out in the structure that is given."]}, "run_times": {"this_property": ["HSE06 single point with band energies, 2 runs (18 atoms, 12 k-points, bands at 7 k-points, spin-polarised): 9.4 to 9.7 min each on 32 vCPUs (Intel Xeon).", "PBEsol+U single point, 2 runs (18 atoms, 4 k-points, spin-polarised): 43 to 98 s each on 4 vCPUs (Intel Xeon).", "PBEsol+U search for the lowest filling of the orbitals (18 atoms, 4 k-points, spin-polarised, light settings): 2.3 min on 4 vCPUs (Intel Xeon).", "Together these used 10 vCPU-hours."]}}